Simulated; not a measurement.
{"formula": "Y2GeO5", "space_group": "Pnma", "property": "orbital make-up of the electronic states", "method": {"name": "r²SCAN, with Löwdin's projections of the states", "program": "our DFT code", "known_error": "In our tests on 61 crystals, our DFT code and VASP agreed within 0.05 eV on a centre and 1 point on a share nine times in ten, but another choice of orbitals often changes a share by 10 to 60% of itself, and typically moves a centre by 0.1 eV, or by 0.3 for an early metal's d and 0.7 for a metal's p."}, "notes": ["Our DFT code projects the states on free atoms' orbitals, made orthogonal by Löwdin's method, and our own script averages over energy, so counts and shares are approximate.", "A shell's centre is the mean energy of the middle 80% of its filled states, over all its element's atoms, and its marks are the means around their 10% and 90% points. Its count includes its share of the bonds, so a formally empty shell has one too.", "What a shell has below the lowest energy that is counted, as in the 2s bands of N, O and F, is left out, so its count can be short.", "Energies are from the valence-band top, and states are counted down to −12 eV, or −17 for Ge 4s. A shell may have gaps between its marks, so its centre is a mean and needn't be a level. Weight in a distant band can pull a mark far out, and the centre too.", "The shares of the highest filled and the lowest empty state are means over any states that are degenerate with them. Those within 0.3 eV can differ, since a flatter band nearby can outweigh that state.", "The d shell of Y is wide enough to take in part of the neighbours' states, so its weight in the filled states can be too high.", "The remaining notes are on the crystal's structure and ground state.", "The gap in r²SCAN is typically 20 to 30% too narrow, by our tests."], "caution": "Some of these results are doubtful; see the notes after them.", "structure": {"cell": {"a": 10.272, "b": 3.696, "c": 11.009}, "sites": [["Y", "4c", 0.107, 0.25, 0.2189], ["Y", "4c", 0.1365, 0.25, 0.5552], ["Ge", "4c", 0.1781, 0.25, 0.877], ["O", "4c", 0.0123, 0.25, 0.8437], ["O", "4c", 0.224, 0.25, 0.0352], ["O", "4c", 0.2609, 0.25, 0.7305], ["O", "4c", 0.2689, 0.25, 0.3794], ["O", "4c", 0.4918, 0.25, 0.1049]], "relaxed_in": "r²SCAN", "starting_structure": "a calculated one from the Alexandria database"}, "values": {"filled_shells": {"Y 4d": {"electrons_per_atom": 1.1, "centre_eV": -2.42, "lower_mark_eV": -4.5, "upper_mark_eV": -1.0}, "Ge 4s": {"electrons_per_atom": 0.6, "centre_eV": -7.04, "lower_mark_eV": -7.9, "upper_mark_eV": -4.7}, "Ge 4p": {"electrons_per_atom": 1.0, "centre_eV": -4.09, "lower_mark_eV": -5.6, "upper_mark_eV": -2.4}, "O 2p": {"electrons_per_atom": 5.0, "centre_eV": -2.02, "lower_mark_eV": -4.6, "upper_mark_eV": -0.6}}, "shares_within_0.3_eV_of_the_valence_band_top_percent": {"O 2p": 94, "Y 4d": 5, "the rest": 1}, "shares_within_0.3_eV_of_the_conduction_band_bottom_percent": {"Ge 4s": 25, "O 2p": 16, "Y 4d": 6, "Ge 4p": 2, "the rest": 51}, "shares_of_the_highest_filled_state_percent": {"O 2p": 94, "Y 4d": 5, "the rest": 1}, "shares_of_the_lowest_empty_state_percent": {"Ge 4s": 24, "O 2p": 13, "Y 4d": 5, "Ge 4p": 1, "the rest": 57}}, "ground_state": {"method": "r²SCAN", "program": "our DFT code", "energy_above_hull_meV_per_atom": 0, "magnetic_order": "none"}, "notes_on_the_results": {"notes": ["The rest of the states lies in shells that aren't named, such as most elements' outer s, or in no orbital, as between the atoms. At the conduction-band bottom it is so large that the named shells are a poor description. Most metals' empty p shells aren't projected on, so their neighbours' counts and shares take in part of that weight."]}, "run_times": {"this_property": ["Our DFT code, r²SCAN single point with density of states (32 atoms, 63 k-points, 450-point k-mesh for the density of states): 63 s on 16 vCPUs (AMD EPYC)."]}}